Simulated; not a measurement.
{"series": "On fluorides and fluorinated surfaces, SiBr(CH₃)₃ hands one Br to a metal atom, and leaves with one of the surface's halogen atoms", "what_changes": "the surface", "about": "These values are gathered from the members' own records, and the series may have further members that aren't given here. A pair of members is compared in the methods that have both. The methods disagree on it if two put it in opposite orders, each by more than any stated margin, and it's otherwise too close to tell if one is within that margin. Signs are counted likewise. A percentage is null where the mean size is within the margin. Agreement between methods doesn't show that they're right.", "quantities": [{"quantity": "the barrier from the lowest earlier minimum on the surface to the saddle, in eV", "methods_and_checks": [{"for": ["LaF₃(0001)", "LiF(100)", "fluorinated wurtzite ZnO(10-10), with 11.9 F per nm²", "fluorinated β-Ga₂O₃(010), with 11.6 F per nm²"], "about": "A model of a step in thermal atomic layer etching. Materials and reagents are varied systematically, so this pair needn't be a known or workable etch. A star marks what is bound to the surface. Each gas is the one written molecule, though some would condense or form dimers, as those of Al and Ga do strongly. Plane-wave PAW DFT on slabs in the DFT code, with no zero-point terms. A learned potential proposed the structures, r²SCAN+rVV10 converged them, and any other method is a single point on those. This sort missed our check against the temperatures at which chlorosilanes begin to exchange Cl for F on fluoride powders, which tests only an order. Over 14 cases, the path's highest point over the free reagent in r²SCAN+rVV10 put 16 of 22 like pairs (73%) in the measured order, where the mark was 75% and chance gives 50%. No other reagent or sort of surface was tested. Si(CH₃)₄, which doesn't react, lay above SiCl₄ on 5 of the 5 fluorides that have both values, where the mark was 5 of 6. No single step's measured barrier was found. RPBE has no dispersion term, so can put a state that dispersion binds, as it does a large adsorbed molecule, far too high. The methods' agreement is therefore also counted without it. A search with twice the effort and another seed led DFT to a highest saddle or a product over 0.1 eV lower in 8 of 28 repeated cases (by up to 1.19 eV), and to another sort of outcome in 3. On bare oxides alone, it found a lower one in 4 of 7. "}, {"for": ["α-cristobalite SiO₂(101) with 4.9 F per nm²"], "about": "A model of a step in thermal atomic layer etching. Materials and reagents are varied systematically, so this pair needn't be a known or workable etch. A star marks what is bound to the surface. Each gas is the one written molecule, though some would condense or form dimers, as those of Al and Ga do strongly. Plane-wave PAW DFT on slabs in the DFT code, with no zero-point terms. A learned potential proposed the structures, r²SCAN+rVV10 converged them, and any other method is a single point on those. This sort missed our check against the temperatures at which chlorosilanes begin to exchange Cl for F on fluoride powders, which tests only an order. Over 14 cases, the path's highest point over the free reagent in r²SCAN+rVV10 put 16 of 22 like pairs (73%) in the measured order, where the mark was 75% and chance gives 50%. No other reagent or sort of surface was tested. Si(CH₃)₄, which doesn't react, lay above SiCl₄ on 5 of the 5 fluorides that have both values, where the mark was 5 of 6. No single step's measured barrier was found. RPBE has no dispersion term, so can put a state that dispersion binds, as it does a large adsorbed molecule, far too high. The methods' agreement is therefore also counted without it. A value “on a cluster” is a hybrid's on the slab, corrected to the named method on a cluster that is cut from it, and so isn't independent of that hybrid's. A search with twice the effort and another seed led DFT to a highest saddle or a product over 0.1 eV lower in 8 of 28 repeated cases (by up to 1.19 eV), and to another sort of outcome in 3. On bare oxides alone, it found a lower one in 4 of 7. "}], "members": [{"member": "LaF₃(0001)", "note": "F* + SiBr(CH₃)₃ → Br* + SiF(CH₃)₃. Si goes to a bridging F of the same La atom. Its own record lists a doubt.", "r²SCAN+rVV10": 0.7, "HSE06-D3(BJ)": 0.74, "rev-vdW-DF2": 0.77, "RPBE": 1.18, "ωB97M-V": 0.7}, {"member": "LiF(100)", "note": "F* + SiBr(CH₃)₃ → Br* + SiF(CH₃)₃. Si goes to a bridging F of the same Li atom. In r²SCAN+rVV10 this path's own products lie 0.4 eV above the saddle. Its path ends far above the lowest product."}, {"member": "fluorinated wurtzite ZnO(10-10), with 11.9 F per nm²", "note": "F* + SiBr(CH₃)₃ → Br* + SiF(CH₃)₃. Si goes to a bridging F of the same Zn atom. It's on the prepared surface, which can rebuild to a lower form. Its own record lists a doubt. It counts from the gas bound at another site.", "r²SCAN+rVV10": 0.55, "HSE06-D3(BJ)": 0.69, "rev-vdW-DF2": 0.71, "RPBE": 1.34, "ωB97M-V": 0.56}, {"member": "fluorinated β-Ga₂O₃(010), with 11.6 F per nm²", "note": "F* + SiBr(CH₃)₃ → Br* + SiF(CH₃)₃. Si goes to a terminal F that isn't bonded to that Ga atom. Once the gas had left, the ligand moved to another atom. It's on the prepared surface, which can rebuild to a lower form. Its own record lists a doubt.", "r²SCAN+rVV10": 0.52, "HSE06-D3(BJ)": 0.51, "rev-vdW-DF2": 0.47, "RPBE": 0.45, "ωB97M-V": 0.5}, {"member": "α-cristobalite SiO₂(101) with 4.9 F per nm²", "note": "F* + SiBr(CH₃)₃ → Br* + SiF(CH₃)₃. Si goes to a terminal F of the same Si atom.", "r²SCAN+rVV10": 1.91, "CCSD(T) on a cluster": 2.07, "HSE06-D3(BJ)": 1.96, "rev-vdW-DF2": 1.84, "RPBE": 2.08, "ωB97M-V": 1.88}], "agreement": {"margin": 0.03, "all methods but RPBE and CCSD(T) on a cluster": {"on_each_member's_sign": {"agree": 4, "disagree": 0}, "on_each_pair's_order": {"agree": 5, "disagree": 0, "too_close_to_tell": 1}}, "all methods": {"on_each_member's_sign": {"agree": 4, "disagree": 0}, "on_each_pair's_order": {"agree": 4, "disagree": 1, "too_close_to_tell": 1}}, "HSE06-D3(BJ) against r²SCAN+rVV10": {"on_each_member's_sign": {"agree": 4, "disagree": 0}, "on_each_pair's_order": {"agree": 5, "disagree": 0, "too_close_to_tell": 1}, "mean_difference": 0.055, "mean_absolute_difference_as_percent_of_the_mean_size": 6.5, "mean_absolute_difference_in_changes_between_members_as_percent_of_their_mean_size": 10.6}, "rev-vdW-DF2 against r²SCAN+rVV10": {"on_each_member's_sign": {"agree": 4, "disagree": 0}, "on_each_pair's_order": {"agree": 5, "disagree": 0, "too_close_to_tell": 1}, "mean_difference": 0.0275, "mean_absolute_difference_as_percent_of_the_mean_size": 9.5, "mean_absolute_difference_in_changes_between_members_as_percent_of_their_mean_size": 18.7}, "ωB97M-V against r²SCAN+rVV10": {"on_each_member's_sign": {"agree": 4, "disagree": 0}, "on_each_pair's_order": {"agree": 5, "disagree": 0, "too_close_to_tell": 1}, "mean_difference": -0.01, "mean_absolute_difference_as_percent_of_the_mean_size": 1.6, "mean_absolute_difference_in_changes_between_members_as_percent_of_their_mean_size": 3.2}, "RPBE against r²SCAN+rVV10": {"on_each_member's_sign": {"agree": 4, "disagree": 0}, "on_each_pair's_order": {"agree": 4, "disagree": 1, "too_close_to_tell": 1}, "mean_difference": 0.343, "mean_absolute_difference_as_percent_of_the_mean_size": 41.0, "mean_absolute_difference_in_changes_between_members_as_percent_of_their_mean_size": 66.9}}}, {"quantity": "the largest rise on the whole way from the reactants to the products, any desorption included, in eV", "methods_and_checks": [{"for": ["LaF₃(0001)", "LiF(100)", "fluorinated wurtzite ZnO(10-10), with 11.9 F per nm²", "fluorinated β-Ga₂O₃(010), with 11.6 F per nm²"], "about": "A model of a step in thermal atomic layer etching. Materials and reagents are varied systematically, so this pair needn't be a known or workable etch. A star marks what is bound to the surface. Each gas is the one written molecule, though some would condense or form dimers, as those of Al and Ga do strongly. Plane-wave PAW DFT on slabs in the DFT code, with no zero-point terms. A learned potential proposed the structures, r²SCAN+rVV10 converged them, and any other method is a single point on those. This sort missed our check against the temperatures at which chlorosilanes begin to exchange Cl for F on fluoride powders, which tests only an order. Over 14 cases, the path's highest point over the free reagent in r²SCAN+rVV10 put 16 of 22 like pairs (73%) in the measured order, where the mark was 75% and chance gives 50%. No other reagent or sort of surface was tested. Si(CH₃)₄, which doesn't react, lay above SiCl₄ on 5 of the 5 fluorides that have both values, where the mark was 5 of 6. No single step's measured barrier was found. RPBE has no dispersion term, so can put a state that dispersion binds, as it does a large adsorbed molecule, far too high. The methods' agreement is therefore also counted without it. A search with twice the effort and another seed led DFT to a highest saddle or a product over 0.1 eV lower in 8 of 28 repeated cases (by up to 1.19 eV), and to another sort of outcome in 3. On bare oxides alone, it found a lower one in 4 of 7. "}, {"for": ["α-cristobalite SiO₂(101) with 4.9 F per nm²"], "about": "A model of a step in thermal atomic layer etching. Materials and reagents are varied systematically, so this pair needn't be a known or workable etch. A star marks what is bound to the surface. Each gas is the one written molecule, though some would condense or form dimers, as those of Al and Ga do strongly. Plane-wave PAW DFT on slabs in the DFT code, with no zero-point terms. A learned potential proposed the structures, r²SCAN+rVV10 converged them, and any other method is a single point on those. This sort missed our check against the temperatures at which chlorosilanes begin to exchange Cl for F on fluoride powders, which tests only an order. Over 14 cases, the path's highest point over the free reagent in r²SCAN+rVV10 put 16 of 22 like pairs (73%) in the measured order, where the mark was 75% and chance gives 50%. No other reagent or sort of surface was tested. Si(CH₃)₄, which doesn't react, lay above SiCl₄ on 5 of the 5 fluorides that have both values, where the mark was 5 of 6. No single step's measured barrier was found. RPBE has no dispersion term, so can put a state that dispersion binds, as it does a large adsorbed molecule, far too high. The methods' agreement is therefore also counted without it. A value “on a cluster” is a hybrid's on the slab, corrected to the named method on a cluster that is cut from it, and so isn't independent of that hybrid's. A search with twice the effort and another seed led DFT to a highest saddle or a product over 0.1 eV lower in 8 of 28 repeated cases (by up to 1.19 eV), and to another sort of outcome in 3. On bare oxides alone, it found a lower one in 4 of 7. "}], "members": [{"member": "LaF₃(0001)", "note": "F* + SiBr(CH₃)₃ → Br* + SiF(CH₃)₃. Si goes to a bridging F of the same La atom. A rearrangement probably hides the desorption's cost, so it may be far too low. In r²SCAN+rVV10 it is the leaving molecule's desorption (with any later settling of the surface), after the exchange, from the most strongly bound state that a separate search found, into which no path was calculated. Along the path alone it's 0.70 eV. Its own record lists a doubt.", "r²SCAN+rVV10": 0.8, "HSE06-D3(BJ)": 0.87, "rev-vdW-DF2": 0.77, "RPBE": 1.52, "ωB97M-V": 0.84}, {"member": "LiF(100)", "note": "F* + SiBr(CH₃)₃ → Br* + SiF(CH₃)₃. Si goes to a bridging F of the same Li atom. In r²SCAN+rVV10 this path's own products lie 0.4 eV above the saddle. Its path ends far above the lowest product."}, {"member": "fluorinated wurtzite ZnO(10-10), with 11.9 F per nm²", "note": "F* + SiBr(CH₃)₃ → Br* + SiF(CH₃)₃. Si goes to a bridging F of the same Zn atom. It's on the prepared surface, which can rebuild to a lower form. In r²SCAN+rVV10 it is the leaving molecule's desorption (with any later settling of the surface), after the exchange, from the most strongly bound state that a separate search found, into which no path was calculated. Along the path alone it's 0.55 eV. Its own record lists a doubt.", "r²SCAN+rVV10": 0.83, "HSE06-D3(BJ)": 0.76, "rev-vdW-DF2": 0.71, "RPBE": 1.34, "ωB97M-V": 0.81}, {"member": "fluorinated β-Ga₂O₃(010), with 11.6 F per nm²", "note": "F* + SiBr(CH₃)₃ → Br* + SiF(CH₃)₃. Si goes to a terminal F that isn't bonded to that Ga atom. Once the gas had left, the ligand moved to another atom. It's on the prepared surface, which can rebuild to a lower form. In r²SCAN+rVV10 it is the leaving molecule's desorption (with any later settling of the surface), after the exchange, from the most strongly bound state that a separate search found, into which no path was calculated. Along the path alone it's 0.58 eV. Its own record lists a doubt.", "r²SCAN+rVV10": 1.18, "HSE06-D3(BJ)": 1.08, "rev-vdW-DF2": 0.89, "RPBE": 0.65, "ωB97M-V": 1.17}, {"member": "α-cristobalite SiO₂(101) with 4.9 F per nm²", "note": "F* + SiBr(CH₃)₃ → Br* + SiF(CH₃)₃. Si goes to a terminal F of the same Si atom.", "r²SCAN+rVV10": 1.91, "CCSD(T) on a cluster": 2.07, "HSE06-D3(BJ)": 1.96, "rev-vdW-DF2": 1.84, "RPBE": 2.34, "ωB97M-V": 1.88}], "agreement": {"margin": 0.03, "all methods but RPBE and CCSD(T) on a cluster": {"on_each_member's_sign": {"agree": 4, "disagree": 0}, "on_each_pair's_order": {"agree": 5, "disagree": 0, "too_close_to_tell": 1}}, "all methods": {"on_each_member's_sign": {"agree": 4, "disagree": 0}, "on_each_pair's_order": {"agree": 3, "disagree": 2, "too_close_to_tell": 1}}, "HSE06-D3(BJ) against r²SCAN+rVV10": {"on_each_member's_sign": {"agree": 4, "disagree": 0}, "on_each_pair's_order": {"agree": 5, "disagree": 0, "too_close_to_tell": 1}, "mean_difference": -0.0125, "mean_absolute_difference_as_percent_of_the_mean_size": 6.1, "mean_absolute_difference_in_changes_between_members_as_percent_of_their_mean_size": 17.1}, "rev-vdW-DF2 against r²SCAN+rVV10": {"on_each_member's_sign": {"agree": 4, "disagree": 0}, "on_each_pair's_order": {"agree": 5, "disagree": 0, "too_close_to_tell": 1}, "mean_difference": -0.127, "mean_absolute_difference_as_percent_of_the_mean_size": 10.8, "mean_absolute_difference_in_changes_between_members_as_percent_of_their_mean_size": 22.6}, "ωB97M-V against r²SCAN+rVV10": {"on_each_member's_sign": {"agree": 4, "disagree": 0}, "on_each_pair's_order": {"agree": 5, "disagree": 0, "too_close_to_tell": 1}, "mean_difference": -0.005, "mean_absolute_difference_as_percent_of_the_mean_size": 2.1, "mean_absolute_difference_in_changes_between_members_as_percent_of_their_mean_size": 6.0}, "RPBE against r²SCAN+rVV10": {"on_each_member's_sign": {"agree": 4, "disagree": 0}, "on_each_pair's_order": {"agree": 3, "disagree": 2, "too_close_to_tell": 1}, "mean_difference": 0.283, "mean_absolute_difference_as_percent_of_the_mean_size": 46.4, "mean_absolute_difference_in_changes_between_members_as_percent_of_their_mean_size": 104.1}}}, {"quantity": "the saddle's energy from the gas, in eV", "methods_and_checks": [{"for": ["LaF₃(0001)", "LiF(100)", "fluorinated wurtzite ZnO(10-10), with 11.9 F per nm²", "fluorinated β-Ga₂O₃(010), with 11.6 F per nm²"], "about": "A model of a step in thermal atomic layer etching. Materials and reagents are varied systematically, so this pair needn't be a known or workable etch. A star marks what is bound to the surface. Each gas is the one written molecule, though some would condense or form dimers, as those of Al and Ga do strongly. Plane-wave PAW DFT on slabs in the DFT code, with no zero-point terms. A learned potential proposed the structures, r²SCAN+rVV10 converged them, and any other method is a single point on those. This sort missed our check against the temperatures at which chlorosilanes begin to exchange Cl for F on fluoride powders, which tests only an order. Over 14 cases, the path's highest point over the free reagent in r²SCAN+rVV10 put 16 of 22 like pairs (73%) in the measured order, where the mark was 75% and chance gives 50%. No other reagent or sort of surface was tested. Si(CH₃)₄, which doesn't react, lay above SiCl₄ on 5 of the 5 fluorides that have both values, where the mark was 5 of 6. No single step's measured barrier was found. RPBE has no dispersion term, so can put a state that dispersion binds, as it does a large adsorbed molecule, far too high. The methods' agreement is therefore also counted without it. A search with twice the effort and another seed led DFT to a highest saddle or a product over 0.1 eV lower in 8 of 28 repeated cases (by up to 1.19 eV), and to another sort of outcome in 3. On bare oxides alone, it found a lower one in 4 of 7. "}, {"for": ["α-cristobalite SiO₂(101) with 4.9 F per nm²"], "about": "A model of a step in thermal atomic layer etching. Materials and reagents are varied systematically, so this pair needn't be a known or workable etch. A star marks what is bound to the surface. Each gas is the one written molecule, though some would condense or form dimers, as those of Al and Ga do strongly. Plane-wave PAW DFT on slabs in the DFT code, with no zero-point terms. A learned potential proposed the structures, r²SCAN+rVV10 converged them, and any other method is a single point on those. This sort missed our check against the temperatures at which chlorosilanes begin to exchange Cl for F on fluoride powders, which tests only an order. Over 14 cases, the path's highest point over the free reagent in r²SCAN+rVV10 put 16 of 22 like pairs (73%) in the measured order, where the mark was 75% and chance gives 50%. No other reagent or sort of surface was tested. Si(CH₃)₄, which doesn't react, lay above SiCl₄ on 5 of the 5 fluorides that have both values, where the mark was 5 of 6. No single step's measured barrier was found. RPBE has no dispersion term, so can put a state that dispersion binds, as it does a large adsorbed molecule, far too high. The methods' agreement is therefore also counted without it. A value “on a cluster” is a hybrid's on the slab, corrected to the named method on a cluster that is cut from it, and so isn't independent of that hybrid's. A search with twice the effort and another seed led DFT to a highest saddle or a product over 0.1 eV lower in 8 of 28 repeated cases (by up to 1.19 eV), and to another sort of outcome in 3. On bare oxides alone, it found a lower one in 4 of 7. "}], "members": [{"member": "LaF₃(0001)", "note": "F* + SiBr(CH₃)₃ → Br* + SiF(CH₃)₃. Si goes to a bridging F of the same La atom. Its own record lists a doubt.", "r²SCAN+rVV10": 0.06, "HSE06-D3(BJ)": -0.01, "rev-vdW-DF2": 0.27, "RPBE": 1.52, "ωB97M-V": 0.03}, {"member": "LiF(100)", "note": "F* + SiBr(CH₃)₃ → Br* + SiF(CH₃)₃. Si goes to a bridging F of the same Li atom. In r²SCAN+rVV10 this path's own products lie 0.4 eV above the saddle. Its path ends far above the lowest product."}, {"member": "fluorinated wurtzite ZnO(10-10), with 11.9 F per nm²", "note": "F* + SiBr(CH₃)₃ → Br* + SiF(CH₃)₃. Si goes to a bridging F of the same Zn atom. It's on the prepared surface, which can rebuild to a lower form. Its own record lists a doubt.", "r²SCAN+rVV10": -0.18, "HSE06-D3(BJ)": -0.11, "rev-vdW-DF2": 0.02, "RPBE": 1.15, "ωB97M-V": -0.16}, {"member": "fluorinated β-Ga₂O₃(010), with 11.6 F per nm²", "note": "F* + SiBr(CH₃)₃ → Br* + SiF(CH₃)₃. Si goes to a terminal F that isn't bonded to that Ga atom. Once the gas had left, the ligand moved to another atom. It's on the prepared surface, which can rebuild to a lower form. Its own record lists a doubt.", "r²SCAN+rVV10": -0.56, "HSE06-D3(BJ)": -0.54, "rev-vdW-DF2": -0.4, "RPBE": 0.65, "ωB97M-V": -0.55}, {"member": "α-cristobalite SiO₂(101) with 4.9 F per nm²", "note": "F* + SiBr(CH₃)₃ → Br* + SiF(CH₃)₃. Si goes to a terminal F of the same Si atom.", "r²SCAN+rVV10": 1.47, "CCSD(T) on a cluster": 1.62, "HSE06-D3(BJ)": 1.46, "rev-vdW-DF2": 1.47, "RPBE": 2.34, "ωB97M-V": 1.41}], "agreement": {"margin": 0.03, "all methods but RPBE and CCSD(T) on a cluster": {"on_each_member's_sign": {"agree": 2, "disagree": 0, "too_close_to_tell": 2}, "on_each_pair's_order": {"agree": 6, "disagree": 0}}, "all methods": {"on_each_member's_sign": {"agree": 1, "disagree": 2, "too_close_to_tell": 1}, "on_each_pair's_order": {"agree": 6, "disagree": 0}}, "HSE06-D3(BJ) against r²SCAN+rVV10": {"on_each_member's_sign": {"agree": 3, "disagree": 0, "too_close_to_tell": 1}, "on_each_pair's_order": {"agree": 6, "disagree": 0}, "mean_difference": 0.0025, "mean_absolute_difference_as_percent_of_the_mean_size": 7.5, "mean_absolute_difference_in_changes_between_members_as_percent_of_their_mean_size": 7.1}, "rev-vdW-DF2 against r²SCAN+rVV10": {"on_each_member's_sign": {"agree": 3, "disagree": 0, "too_close_to_tell": 1}, "on_each_pair's_order": {"agree": 6, "disagree": 0}, "mean_difference": 0.143, "mean_absolute_difference_as_percent_of_the_mean_size": 25.1, "mean_absolute_difference_in_changes_between_members_as_percent_of_their_mean_size": 10.6}, "ωB97M-V against r²SCAN+rVV10": {"on_each_member's_sign": {"agree": 3, "disagree": 0, "too_close_to_tell": 1}, "on_each_pair's_order": {"agree": 6, "disagree": 0}, "mean_difference": -0.015, "mean_absolute_difference_as_percent_of_the_mean_size": 5.3, "mean_absolute_difference_in_changes_between_members_as_percent_of_their_mean_size": 4.4}, "RPBE against r²SCAN+rVV10": {"on_each_member's_sign": {"agree": 2, "disagree": 2}, "on_each_pair's_order": {"agree": 6, "disagree": 0}, "mean_difference": 1.22, "mean_absolute_difference_as_percent_of_the_mean_size": 214.5, "mean_absolute_difference_in_changes_between_members_as_percent_of_their_mean_size": 29.9}}}, {"quantity": "the adsorption energy, in eV", "methods_and_checks": [{"for": ["LaF₃(0001)", "LiF(100)", "fluorinated wurtzite ZnO(10-10), with 11.9 F per nm²", "fluorinated β-Ga₂O₃(010), with 11.6 F per nm²"], "about": "A model of a step in thermal atomic layer etching. Materials and reagents are varied systematically, so this pair needn't be a known or workable etch. A star marks what is bound to the surface. Each gas is the one written molecule, though some would condense or form dimers, as those of Al and Ga do strongly. Plane-wave PAW DFT on slabs in the DFT code, with no zero-point terms. A learned potential proposed the structures, r²SCAN+rVV10 converged them, and any other method is a single point on those. This sort missed our check against the temperatures at which chlorosilanes begin to exchange Cl for F on fluoride powders, which tests only an order. Over 14 cases, the path's highest point over the free reagent in r²SCAN+rVV10 put 16 of 22 like pairs (73%) in the measured order, where the mark was 75% and chance gives 50%. No other reagent or sort of surface was tested. Si(CH₃)₄, which doesn't react, lay above SiCl₄ on 5 of the 5 fluorides that have both values, where the mark was 5 of 6. No single step's measured barrier was found. RPBE has no dispersion term, so can put a state that dispersion binds, as it does a large adsorbed molecule, far too high. The methods' agreement is therefore also counted without it. A search with twice the effort and another seed led DFT to a highest saddle or a product over 0.1 eV lower in 8 of 28 repeated cases (by up to 1.19 eV), and to another sort of outcome in 3. On bare oxides alone, it found a lower one in 4 of 7. "}, {"for": ["α-cristobalite SiO₂(101) with 4.9 F per nm²"], "about": "A model of a step in thermal atomic layer etching. Materials and reagents are varied systematically, so this pair needn't be a known or workable etch. A star marks what is bound to the surface. Each gas is the one written molecule, though some would condense or form dimers, as those of Al and Ga do strongly. Plane-wave PAW DFT on slabs in the DFT code, with no zero-point terms. A learned potential proposed the structures, r²SCAN+rVV10 converged them, and any other method is a single point on those. This sort missed our check against the temperatures at which chlorosilanes begin to exchange Cl for F on fluoride powders, which tests only an order. Over 14 cases, the path's highest point over the free reagent in r²SCAN+rVV10 put 16 of 22 like pairs (73%) in the measured order, where the mark was 75% and chance gives 50%. No other reagent or sort of surface was tested. Si(CH₃)₄, which doesn't react, lay above SiCl₄ on 5 of the 5 fluorides that have both values, where the mark was 5 of 6. No single step's measured barrier was found. RPBE has no dispersion term, so can put a state that dispersion binds, as it does a large adsorbed molecule, far too high. The methods' agreement is therefore also counted without it. A value “on a cluster” is a hybrid's on the slab, corrected to the named method on a cluster that is cut from it, and so isn't independent of that hybrid's. A search with twice the effort and another seed led DFT to a highest saddle or a product over 0.1 eV lower in 8 of 28 repeated cases (by up to 1.19 eV), and to another sort of outcome in 3. On bare oxides alone, it found a lower one in 4 of 7. "}], "members": [{"member": "LaF₃(0001)", "note": "F* + SiBr(CH₃)₃ → Br* + SiF(CH₃)₃. Its own record lists a doubt.", "r²SCAN+rVV10": -0.64, "HSE06-D3(BJ)": -0.74, "rev-vdW-DF2": -0.49, "RPBE": 0.34, "ωB97M-V": -0.66}, {"member": "LiF(100)", "note": "F* + SiBr(CH₃)₃ → Br* + SiF(CH₃)₃. Its own record lists a doubt.", "r²SCAN+rVV10": -0.33, "HSE06-D3(BJ)": -0.59, "rev-vdW-DF2": -0.24, "RPBE": 0.34, "ωB97M-V": -0.32}, {"member": "fluorinated wurtzite ZnO(10-10), with 11.9 F per nm²", "note": "F* + SiBr(CH₃)₃ → Br* + SiF(CH₃)₃. It's on the prepared surface, which can rebuild to a lower form. Its own record lists a doubt.", "r²SCAN+rVV10": -0.73, "HSE06-D3(BJ)": -0.8, "rev-vdW-DF2": -0.68, "RPBE": -0.18, "ωB97M-V": -0.72}, {"member": "fluorinated β-Ga₂O₃(010), with 11.6 F per nm²", "note": "F* + SiBr(CH₃)₃ → Br* + SiF(CH₃)₃. Once the gas had left, the ligand moved to another atom. It's on the prepared surface, which can rebuild to a lower form. Its own record lists a doubt.", "r²SCAN+rVV10": -1.09, "HSE06-D3(BJ)": -1.04, "rev-vdW-DF2": -0.87, "RPBE": 0.2, "ωB97M-V": -1.05}, {"member": "α-cristobalite SiO₂(101) with 4.9 F per nm²", "note": "F* + SiBr(CH₃)₃ → Br* + SiF(CH₃)₃.", "r²SCAN+rVV10": -0.44, "CCSD(T) on a cluster": -0.45, "HSE06-D3(BJ)": -0.5, "rev-vdW-DF2": -0.37, "RPBE": 0.26, "ωB97M-V": -0.47}], "agreement": {"margin": 0.03, "all methods but RPBE and CCSD(T) on a cluster": {"on_each_member's_sign": {"agree": 5, "disagree": 0}, "on_each_pair's_order": {"agree": 9, "disagree": 1}}, "all methods": {"on_each_member's_sign": {"agree": 1, "disagree": 4}, "on_each_pair's_order": {"agree": 6, "disagree": 3, "too_close_to_tell": 1}}, "HSE06-D3(BJ) against r²SCAN+rVV10": {"on_each_member's_sign": {"agree": 5, "disagree": 0}, "on_each_pair's_order": {"agree": 9, "disagree": 1}, "mean_difference": -0.088, "mean_absolute_difference_as_percent_of_the_mean_size": 16.7, "mean_absolute_difference_in_changes_between_members_as_percent_of_their_mean_size": 36.5}, "rev-vdW-DF2 against r²SCAN+rVV10": {"on_each_member's_sign": {"agree": 5, "disagree": 0}, "on_each_pair's_order": {"agree": 10, "disagree": 0}, "mean_difference": 0.116, "mean_absolute_difference_as_percent_of_the_mean_size": 18.0, "mean_absolute_difference_in_changes_between_members_as_percent_of_their_mean_size": 23.2}, "ωB97M-V against r²SCAN+rVV10": {"on_each_member's_sign": {"agree": 5, "disagree": 0}, "on_each_pair's_order": {"agree": 10, "disagree": 0}, "mean_difference": 0.002, "mean_absolute_difference_as_percent_of_the_mean_size": 3.4, "mean_absolute_difference_in_changes_between_members_as_percent_of_their_mean_size": 9.4}, "RPBE against r²SCAN+rVV10": {"on_each_member's_sign": {"agree": 1, "disagree": 4}, "on_each_pair's_order": {"agree": 7, "disagree": 2, "too_close_to_tell": 1}, "mean_difference": 0.838, "mean_absolute_difference_as_percent_of_the_mean_size": 129.7, "mean_absolute_difference_in_changes_between_members_as_percent_of_their_mean_size": 98.9}}}, {"quantity": "the reaction energy, in eV", "methods_and_checks": [{"for": ["LaF₃(0001)", "LiF(100)", "fluorinated wurtzite ZnO(10-10), with 11.9 F per nm²", "fluorinated β-Ga₂O₃(010), with 11.6 F per nm²"], "about": "A model of a step in thermal atomic layer etching. Materials and reagents are varied systematically, so this pair needn't be a known or workable etch. A star marks what is bound to the surface. Each gas is the one written molecule, though some would condense or form dimers, as those of Al and Ga do strongly. Plane-wave PAW DFT on slabs in the DFT code, with no zero-point terms. A learned potential proposed the structures, r²SCAN+rVV10 converged them, and any other method is a single point on those. This sort missed our check against the temperatures at which chlorosilanes begin to exchange Cl for F on fluoride powders, which tests only an order. Over 14 cases, the path's highest point over the free reagent in r²SCAN+rVV10 put 16 of 22 like pairs (73%) in the measured order, where the mark was 75% and chance gives 50%. No other reagent or sort of surface was tested. Si(CH₃)₄, which doesn't react, lay above SiCl₄ on 5 of the 5 fluorides that have both values, where the mark was 5 of 6. No single step's measured barrier was found. RPBE has no dispersion term, so can put a state that dispersion binds, as it does a large adsorbed molecule, far too high. The methods' agreement is therefore also counted without it. A search with twice the effort and another seed led DFT to a highest saddle or a product over 0.1 eV lower in 8 of 28 repeated cases (by up to 1.19 eV), and to another sort of outcome in 3. On bare oxides alone, it found a lower one in 4 of 7. "}, {"for": ["α-cristobalite SiO₂(101) with 4.9 F per nm²"], "about": "A model of a step in thermal atomic layer etching. Materials and reagents are varied systematically, so this pair needn't be a known or workable etch. A star marks what is bound to the surface. Each gas is the one written molecule, though some would condense or form dimers, as those of Al and Ga do strongly. Plane-wave PAW DFT on slabs in the DFT code, with no zero-point terms. A learned potential proposed the structures, r²SCAN+rVV10 converged them, and any other method is a single point on those. This sort missed our check against the temperatures at which chlorosilanes begin to exchange Cl for F on fluoride powders, which tests only an order. Over 14 cases, the path's highest point over the free reagent in r²SCAN+rVV10 put 16 of 22 like pairs (73%) in the measured order, where the mark was 75% and chance gives 50%. No other reagent or sort of surface was tested. Si(CH₃)₄, which doesn't react, lay above SiCl₄ on 5 of the 5 fluorides that have both values, where the mark was 5 of 6. No single step's measured barrier was found. RPBE has no dispersion term, so can put a state that dispersion binds, as it does a large adsorbed molecule, far too high. The methods' agreement is therefore also counted without it. A value “on a cluster” is a hybrid's on the slab, corrected to the named method on a cluster that is cut from it, and so isn't independent of that hybrid's. A search with twice the effort and another seed led DFT to a highest saddle or a product over 0.1 eV lower in 8 of 28 repeated cases (by up to 1.19 eV), and to another sort of outcome in 3. On bare oxides alone, it found a lower one in 4 of 7. "}], "members": [{"member": "LaF₃(0001)", "note": "F* + SiBr(CH₃)₃ → Br* + SiF(CH₃)₃. Its own record lists a doubt.", "r²SCAN+rVV10": -0.65, "HSE06-D3(BJ)": -0.73, "rev-vdW-DF2": -0.54, "RPBE": -0.32, "ωB97M-V": -0.7}, {"member": "LiF(100)", "note": "F* + SiBr(CH₃)₃ → Br* + SiF(CH₃)₃. The surface after is in the lowest form that was found with the ligand on that atom, and not the path's own. Its own record lists a doubt.", "r²SCAN+rVV10": -0.1, "rev-vdW-DF2": 0.03, "RPBE": 0.12, "HSE06-D3(BJ)": -0.24, "ωB97M-V": -0.13}, {"member": "fluorinated wurtzite ZnO(10-10), with 11.9 F per nm²", "note": "F* + SiBr(CH₃)₃ → Br* + SiF(CH₃)₃. It's on the prepared surface, which can rebuild to a lower form. The surface after is in the lowest form that was found with the ligand on that atom, and not the path's own. r²SCAN+rVV10 chose that product, and in RPBE the path's own is lower. Its own record lists a doubt.", "r²SCAN+rVV10": -1.19, "rev-vdW-DF2": -1.11, "RPBE": -0.86, "HSE06-D3(BJ)": -1.23, "ωB97M-V": -1.17}, {"member": "fluorinated β-Ga₂O₃(010), with 11.6 F per nm²", "note": "F* + SiBr(CH₃)₃ → Br* + SiF(CH₃)₃. It's on the prepared surface, which can rebuild to a lower form. The surface after is in the lowest form that was found with the ligand on that atom, and not the path's own. Its own record lists a doubt.", "r²SCAN+rVV10": -1.01, "rev-vdW-DF2": -0.98, "RPBE": -0.75, "HSE06-D3(BJ)": -1.09, "ωB97M-V": -0.99}, {"member": "α-cristobalite SiO₂(101) with 4.9 F per nm²", "note": "F* + SiBr(CH₃)₃ → Br* + SiF(CH₃)₃.", "r²SCAN+rVV10": 0.19, "CCSD(T) on a cluster": 0.21, "HSE06-D3(BJ)": 0.15, "rev-vdW-DF2": 0.16, "RPBE": 0.24, "ωB97M-V": 0.16}], "agreement": {"margin": 0.03, "all methods but RPBE and CCSD(T) on a cluster": {"on_each_member's_sign": {"agree": 4, "disagree": 0, "too_close_to_tell": 1}, "on_each_pair's_order": {"agree": 10, "disagree": 0}}, "all methods": {"on_each_member's_sign": {"agree": 4, "disagree": 1}, "on_each_pair's_order": {"agree": 10, "disagree": 0}}, "HSE06-D3(BJ) against r²SCAN+rVV10": {"on_each_member's_sign": {"agree": 5, "disagree": 0}, "on_each_pair's_order": {"agree": 10, "disagree": 0}, "mean_difference": -0.076, "mean_absolute_difference_as_percent_of_the_mean_size": 12.1, "mean_absolute_difference_in_changes_between_members_as_percent_of_their_mean_size": 6.5}, "rev-vdW-DF2 against r²SCAN+rVV10": {"on_each_member's_sign": {"agree": 4, "disagree": 0, "too_close_to_tell": 1}, "on_each_pair's_order": {"agree": 10, "disagree": 0}, "mean_difference": 0.064, "mean_absolute_difference_as_percent_of_the_mean_size": 12.1, "mean_absolute_difference_in_changes_between_members_as_percent_of_their_mean_size": 10.9}, "ωB97M-V against r²SCAN+rVV10": {"on_each_member's_sign": {"agree": 5, "disagree": 0}, "on_each_pair's_order": {"agree": 10, "disagree": 0}, "mean_difference": -0.014, "mean_absolute_difference_as_percent_of_the_mean_size": 4.8, "mean_absolute_difference_in_changes_between_members_as_percent_of_their_mean_size": 5.2}, "RPBE against r²SCAN+rVV10": {"on_each_member's_sign": {"agree": 4, "disagree": 1}, "on_each_pair's_order": {"agree": 10, "disagree": 0}, "mean_difference": 0.238, "mean_absolute_difference_as_percent_of_the_mean_size": 37.9, "mean_absolute_difference_in_changes_between_members_as_percent_of_their_mean_size": 18.3}}}]}